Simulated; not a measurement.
{"title": "Electromigration: the electrons' wind on Al as it jumps into a vacancy of Pd2Al3", "method": "Plane-wave PAW DFT, at 570 eV with a Fermi–Dirac smearing of 0.1 eV and no spin–orbit coupling, in a cell of 90 sites at the cold lattice. r²SCAN relaxed this named jump's ends, from shaken starts, and its path, by a nudged elastic band of five images that also tried three routes to the side, and searched its start and top for lower electronic states. Other routes through the crystal weren't searched here. On a spline through that band, and with no further relaxation, 9 images (half of them by symmetry) gave self-consistent Hamiltonians on 4×4×4 k-points, which the program projected on s, p and d orbitals on 2×2×2. The highest energy is that of a parabola through the top three. The wind is from our own script, and not from that program. It sets each Hamiltonian into the infinite crystal, solves for the scattered waves at the Fermi level (broadened by 0.06 eV) to all orders, fills them as a current would with one relaxation time for all, and sums their work on the atom and its yielding neighbours. Between images it interpolates the Hamiltonians by a cubic, and takes more points of that wherever the force peaks. PBEsol, RPBE and LAK take the same path, scaled to each one's own volume of the crystal, and start from the same spin state. This is a jump in the bulk, whereas atoms in a thin line mostly move along its boundaries and faces. LAK's energies aren't given.", "our tests": "From cells of 64 sites to ones of 108 or 125, r²SCAN's K changed by 1 to 11% for the own atoms of Al, Cu and Mo, by 9 µΩ·cm (over half of a value near zero) for Rh's, and by 40% for Ni in NiAl. From about 100 sites to twice as many, it changed by 7% for that jump and by 4% for one of Al in CuAl2. Twice as many images changed it by 2% or less for Mn in Cu and Nb in Al3Nb, by 3 and 12 µΩ·cm (17% and nearly all, of values near zero) for Ir in IrAl and Rh in RhSi, and by 6 to 48% for Co in Cu, Rh, Ir, W and Co2Si, whose electronic state seems to switch on the way. A band of 11 images changed it by at most 5% in five crooked jumps, and twice the broadening raised Mo's by 11%. On unrelaxed jumps in PBEsol, a rough second route through the program's own linear response gave the force at the top within about 15% in Cu and Al and 35% in Mo. The single relaxation time is untested, and matters most where electrons and holes nearly cancel.", "lab check": "This method missed its lab check. Against 14 firmly measured effective charges times resistivities, nearly all in noble or simple metals, the main method had the wrong sign in 1 (sodium, whose cold cell distorted), and erred by a factor of 1.7 on average, with a wrong sign counted as tenfold. Against 14 less certain ones it had the wrong sign in 4, and the factor was 3.3. In transition metals its sign was wrong in 3 of 4. Most measurements include the direct force, and laboratories differ severalfold. We found none for Ru, Mo, Rh, Ir, W or a compound.", "host": {"formula": "Pd2Al3", "structure": "D513", "space group": "P-3m1 (164)", "a, b and c in r²SCAN, Å": [4.218, 4.218, 5.163]}, "jump": {"sites": "from the Al site 2d to another", "length, Å": 2.86, "in units of a, b and c": [0.33, 0.67, -0.29], "its path, in r²SCAN": "With its copies this jump leads only within layers. By itself it then carries matter only that way, so K along the jump needn't be that of the drift."}, "result": {"about": "K is the current's work over the whole jump, divided by the jump's length, the charge e and the current density. It's negative where the atom is pushed along the electrons' flow, towards the anode, and K over the metal's resistivity is the wind's part of this jump's effective charge Z*. The field's direct force isn't in it. An element's measured Z* combines all the jumps that carry it through the crystal, and a solute's also has the flow of vacancies around it.", "the wind's coefficient K, in µΩ·cm, for a current along the jump": {"r²SCAN": -137, "PBEsol": -121, "RPBE": -132, "LAK": -152}, "K with the Fermi level 0.05 eV lower and higher, in r²SCAN": [-139, -130], "direction": "As calculated, with the current along the jump, the wind pushes it along the electrons' flow in each method, and their range is 23% of their mean. K's real sign may be the opposite, since this method often had the wrong sign against the few, uncertain measurements in transition metals.", "K for other currents, over the jump's length in their direction, in r²SCAN": {"along c": -198, "across c": -114}, "the size of its mean force at 10 MA/cm², in r²SCAN, eV/µm": 0.14, "the highest energy over the start, with no current, eV": {"r²SCAN": 0.78, "PBEsol": 0.68, "RPBE": 0.66}, "rates": {"about": "The common logarithm of (kT/h) exp(−E/kT), per second, for this jump once the vacancy is there, with the highest energy as E. The prefactor is assumed, so it may be a power of ten or two off. In our tests, larger cells changed such barriers by up to 7%, or by up to about 2.5 powers of ten at 105 °C.", "105 °C": {"r²SCAN": 2.5, "PBEsol": 3.8, "RPBE": 4.1}, "400 °C": {"r²SCAN": 7.3, "PBEsol": 8.1, "RPBE": 8.2}}}, "along the path, in r²SCAN": {"the atom's progress along the jump at each image, Å": [0.09, 0.41, 0.74, 1.09, 1.43, 1.77, 2.12, 2.45, 2.77], "energy at each image, eV": [0.0, 0.11, 0.38, 0.66, 0.78, 0.66, 0.38, 0.11, 0.0], "K in each stretch between images, µΩ·cm": [-121, -123, -153, -186, -186, -153, -123, -121], "its nearest atoms in r²SCAN, Å": {"at the start": ["1 Pd at 2.51", "1 Pd at 2.61", "1 Pd at 2.68", "2 Pd at 2.70", "1 Al at 2.86", "1 Al at 2.87"], "at the top": ["2 Pd at 2.32"]}, "the whole defect's resistivity, µΩ·cm per at.%": {"by our script, with Ziman's formula, along the jump": {"at the start": 15.2, "at the middle image": 11.8}, "at the start, as a mean over directions": {"by that formula": 15.8, "by the program's own solver, in r²SCAN": 16.2}}}, "series": ["The electrons' wind on the host atoms in conductors for wiring"], "structures, in r²SCAN": {"crystal": {"primitive vectors, Å": [[4.218, 0.0, 0.0], [-2.109, 3.6529, 0.0], [0.0, 0.0, 5.1626]], "atoms, Å": ["Al 0 0 0", "Al 0 2.4353 3.3336", "Al 2.109 1.2176 1.829", "Pd 0 2.4353 0.8108", "Pd 2.109 1.2176 4.3517"], "supercell, in primitive vectors": [[-2, -1, 2], [1, 2, 2], [-1, 1, -2]]}, "the jump's two sites, Å": [[-0.0, 2.4353, 3.3336], [-0.0, 4.8705, 1.829]], "the atom and its nearest at the start, from its first site": ["Al -0.001 0.087 -0.035", "Pd 0 -0.054 -2.54", "Pd -0.001 2.435 1.102", "Pd 0.002 -0.01 2.642", "Pd -2.112 -1.214 1.021", "Pd 2.111 -1.215 1.021", "Al -2.087 -1.209 -1.499", "Al 2.096 -1.208 -1.499", "Al 2.109 1.217 1.818", "Al -2.108 1.218 1.82", "Al 0 -2.431 1.807", "Al -2.074 1.238 -3.247", "Al 2.076 1.235 -3.251", "Al 2.023 3.603 -0.036", "Al -2.034 3.609 -0.035", "Al 0 -2.435 -3.342", "Al 4.214 -0.001 0", "Al -4.22 -0.001 -0.001", "Al 2.111 -3.651 -0.001", "Al -2.12 -3.651 -0.001", "Al 0.004 2.438 3.669"], "the atom and its nearest at the top, from its first site": ["Al -0.001 1.218 -0.752", "Pd 0 -0.086 -2.677", "Pd 0 2.521 1.173", "Al -2.036 -1.184 -1.485", "Al 2.036 3.62 -0.019", "Al -2.045 3.622 -0.019", "Al 2.045 -1.187 -1.486", "Al -2.089 1.228 -3.296", "Al 2.089 1.207 1.791", "Al -2.089 1.208 1.792", "Al 2.089 1.227 -3.297", "Pd -0.001 2.438 -4.146", "Pd 0.001 -0.003 2.642", "Pd -2.151 3.662 -2.532", "Pd -2.154 -1.227 1.028", "Pd 2.152 -1.227 1.028", "Pd 2.154 3.663 -2.533", "Al 0.001 -2.393 1.746", "Al -0.001 4.829 -3.251"]}, "run_times": ["r²SCAN relaxation of the perfect crystal (5 atoms): 21 s on 8 vCPUs (AMD EPYC).", "r²SCAN relaxations and nudged elastic band in the DFT code (89 atoms): 2,512 s on 16 vCPUs (Intel Xeon).", "r²SCAN single points along a jump, with their models in local orbitals, in the DFT code (89 atoms): 2,600 s on 16 vCPUs (Intel Xeon).", "PBEsol stresses of the perfect crystal, for its volume, in the DFT code (5 atoms): 26 s on 8 vCPUs (AMD EPYC).", "PBEsol single points along a jump, with their models in local orbitals, in the DFT code (89 atoms): 988 s on 16 vCPUs (AMD EPYC).", "RPBE stresses of the perfect crystal, for its volume, in the DFT code (5 atoms): 28 s on 8 vCPUs (AMD EPYC).", "RPBE single points along a jump, with their models in local orbitals, in the DFT code (89 atoms): 3,115 s on 16 vCPUs (Intel Xeon).", "LAK stresses of the perfect crystal, for its volume, in the DFT code (5 atoms): 34 s on 8 vCPUs (Intel Xeon).", "LAK single points along a jump, with their models in local orbitals, in the DFT code (89 atoms): 851 s on 16 vCPUs (AMD EPYC 9R45).", "r²SCAN residual resistivity in the DFT code (89 atoms): 204 s on 16 vCPUs (Intel Xeon 6975P-C)."]}